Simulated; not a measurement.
{"property": "binding of a point defect to a dislocation", "host": "ZnSe", "host_structure": "zinc-blende", "dislocation": "30° Shockley partial", "burgers_vector": "1/6⟨112⟩, 2.31 Å long", "line": "⟨110⟩", "glide_plane": "{111}", "core": "Se core", "form": "a bonding that the learned potential proposed", "defect": "F in place of Se", "series": ["Substitutes for Se, and its vacancy, at the 30° Shockley partial (Se core) in ZnSe, by defect", "F in place of Se at the dislocations of ZnSe, by dislocation"], "definition": "The defect's energy in the perfect crystal less that at its best place found at the core, each over the same cell without it, so that a positive value means attraction. The defect is defined by the atoms added and removed, and may take any shape. The main value has the Fermi level at the middle of each method's own gap, and on each side the charge that HSE06 makes stable there, among those found. The cores' own bands keep their filling.", "cell": "A periodic cell of 576 atoms, 16.0 Å long along the line, has two straight dislocations of opposite sign, joined by a ribbon of intrinsic stacking fault. Each lies 19 Å from the nearest other, and the cell was strained to cancel its mean stress, except along the line. The two cores are chemically unlike, and can carry opposite charges, which shifts each one's electrostatic potential. One dislocation takes the defect.", "method": "Plane-wave PAW DFT in our DFT code, at 0 K, with no vibrations or spin–orbit coupling. Every run has a cutoff of 330 eV (the middle of its fade, and below the program's default for many elements), with our DFT code's larger frozen core for Se, and Gaussian smearing of 0.01 eV. r²SCAN relaxed the structures, at its own lattice. The values in HSE06 and a dielectric-dependent r²SCAN hybrid (15.6% exact exchange, which is 1/ε∞ in r²SCAN) are single points on those. Each supercell's energy follows our DFT code's search for lower electronic states, magnetic ones included. The reference is a perfect supercell of 576 atoms with the same length along the line. Forces are under 0.02 eV/Å, at the k-point (¼, ¼, ¼). Charged cells have Kumagai and Oba's correction, with r²SCAN's static permittivity (a mean of 9.5), and the two cells are aligned by the potential at the atoms farthest from the cores. A charge counts only where our own test finds its carriers bound to the defect, and not spread through the cell or along a core. A carrier that only a hybrid's own relaxation would trap is missed.", "search": "At the core the learned potential PET-MAD made 68 relaxations, from unlike sites and from random leaps. At each charge of the main search another learned potential relaxed 48 starts. DFT relaxed 18 structures: the lowest of those and some sites picked for their strain or bonding, and at other charges its own lowest and some with a bond opened. The perfect crystal was searched likewise, with 15 in DFT.", "known_errors": "This kind of calculation missed its small check against measurements. In Si, r²SCAN binds neutral O 44% and neutral B 90% more strongly than measured, and neutral Au 53% more weakly, though measurements average over sites. A weaker check of sites, mostly against images of nitride alloys, passed with 9 of 10: in eight cases in GaN, AlN and diamond (four from one experiment) r²SCAN puts the solute on the observed side of the core, as its size alone would, and in GaN it picks the dislocation that gathers more Al, but not the one that gathers more Mg. Binding energies in other hosts, and the charge levels, are unchecked. In 15 repeats, a cell with 1.8 times the atoms changed r²SCAN's binding by 0.025 eV (3%) on average, and by up to 0.08 eV (20%) for a charged dopant in GaAs. In 5, a longer line changed it by 0.016 eV (1%) on average. In 29 random cases, two searches from different seeds, one twice as wide and neither with exchanges of atoms, gave main values within 0.05 eV in 25. For a vacancy and an interstitial in SiC they differed by 0.6 and 0.7 eV (19 and 66%). In 6 cases the energy at some charge differed by over 0.1 eV, so the other charges and the levels are less sure. On 67 bindings in 14 semiconductors, r²SCAN in VASP differed by 0.024 eV (2%) on average, and at most by 0.18 eV (43%), for Cu in InP. That leaves out five in which VASP ended in another spin state, and those in which it gave no value. In 58 tests of r²SCAN, PBEsol and RPBE on small cells, these settings gave forces within 0.5% of those at 600 eV with the default cores.", "doubts": ["A charged defect's binding here includes the electrostatic potential of a charged line, which depends on the distance to the other core, and in a real crystal on its screening."], "charge": {"at_the_core": 1, "in_the_perfect_crystal": 1}, "binding_energy_eV": {"r²SCAN": 1.68, "HSE06": 1.72, "dielectric-dependent r²SCAN hybrid": 1.75}, "agreement": "All find attraction. They span 0.07 eV, or 4% of their mean size.", "second_code": {"about": "r²SCAN single points on the same structures and k-points, in VASP at 520 eV with its own PAW files and from the same starting moments, with the charge +1 on both sides.", "binding_eV": {"VASP": 1.68, "our DFT code": 1.68}}, "by_charge": {"+3": {"r²SCAN at the core": "3 Zn at 2.12–2.20 Å, 0.0 μB, but not stable while the clean core is neutral, so the core itself may hold these carriers", "r²SCAN in the perfect crystal": "not calculated"}, "+2": {"r²SCAN at the core": "3 Zn at 2.11–2.24 Å, 1.0 μB, but not stable while the clean core is neutral, so the core itself may hold these carriers", "r²SCAN in the perfect crystal": "not calculated"}, "+1": {"r²SCAN at the core": "2 Zn at 1.97–1.98 Å, 0.0 μB", "r²SCAN in the perfect crystal": "2 Zn at 2.01–2.02 Å, 0.0 μB", "binding_eV": {"r²SCAN": 1.68, "HSE06": 1.72}}, "0": {"r²SCAN at the core": "leaves electrons in a band", "r²SCAN in the perfect crystal": "2 Zn at 2.02 Å, 1.0 μB, and metastable, as freeing carriers to a band gains 0.20 eV"}, "−1": {"r²SCAN at the core": "not calculated", "r²SCAN in the perfect crystal": "2 Zn at 1.97 Å, 0.0 μB"}, "−3": {"r²SCAN at the core": "not calculated", "r²SCAN in the perfect crystal": "leaves electrons in a band"}}, "charge_levels": {"about": "Transitions between the charges that count, in eV above the perfect crystal's valence edge, so with no shallow, hydrogen-like ones. HSE06 has only the charges that r²SCAN makes stable, or nearly so, in or near its gap, at the core or in the crystal. The core's are given only within the window in which the clean core stays neutral, as judged by the clean array's bands and by opening or forming a bond to trap two carriers, with like trials of one. Here it's narrowed by a deeper trap, which separate runs found by relaxing a guest's charged form without the guest.", "r²SCAN": {"crystal's_gap": 1.88, "in_the_perfect_crystal": {"+1/−1": 1.63}, "window": [0.73, 1.77], "at_the_core": "none found", "binding_eV_with_the_Fermi_level_at_the_window's_ends": [1.68, 1.4]}, "HSE06": {"crystal's_gap": 2.42, "in_the_perfect_crystal": {"+1/−1": 2.08}, "window": [1.09, 2.31], "at_the_core": "none found", "binding_eV_with_the_Fermi_level_at_the_window's_ends": [1.72, 1.26]}}, "by_place": {"about": "r²SCAN's binding at each unlike place that it relaxed, with the charge +1 there and in the perfect crystal.", "columns": ["x from the core's middle (Å)", "y", "the clean site's volume (% over the crystal's)", "nearest atoms", "binding (eV)"], "rows": [[1.9, -0.8, -0.2, "2 Zn at 1.97–1.98 Å", 1.68], [-2.3, -0.8, -0.4, "2 Zn at 1.98 Å", 1.64], [1.9, -0.8, 8.7, "2 Zn at 1.97–1.98 Å", 1.62], [-2.1, -0.6, 7.0, "3 Zn at 2.10–2.24 Å", 1.51], [-0.8, -4.0, -2.4, "2 Zn at 1.99–2.03 Å", 0.69], [-8.3, -10.5, 0.0, "2 Zn at 2.01–2.02 Å", 0.03, "between the dislocations"]]}, "structures_in_r²SCAN": {"about": "Of the main states. Atoms are given in Å from the guest, with z along the line, and at the core y normal to {111}. The crystal's nearest neighbours are 2.45 Å apart. A Löwdin charge depends on its basis, and suits only a comparison of the two places.", "clean_core": {"period_ang": 8.01, "in_8.01_ang_of_line": {"rings_of_3_4_5_or_7_atoms": {"4": 1}, "atoms_without_their_four_usual_neighbours": {"Se bonded to 3 Zn": 2}}, "shortest_and_longest_bonds_ang": {"Zn–Se": [2.36, 2.58]}, "least_and_greatest_bond_angle_deg": [85, 134]}, "at_the_core": {"ang_from_the_core's_middle": 2.1, "side": "the extra half-plane's (compressed)", "clean_site's_Voronoi_volume_percent_over_the_crystal's": -0.2, "clean_site's_neighbours": {"Zn": 4}, "electron's_potential_energy_at_the_clean_site_over_the_far_atoms'_eV": 0.74, "nearest_atoms": "2 Zn at 1.97–1.98 Å", "ang_off_its_site": 0.72, "host_atoms_that_moved_over_0.3_bonds": 1, "Lowdin_charge_e": -0.75, "moment_added_to_the_cell_muB": 0.0, "charge_correction_eV": 0.08, "atoms": ["F 0.00 0.00 0.00", "Zn 1.63 1.08 -0.22", "Zn -0.29 -1.95 0.21", "Zn -2.87 1.33 0.88", "Se 2.88 0.43 1.80", "Se 0.76 -2.81 -1.83", "Se 2.89 0.43 -2.20", "Se 0.78 -2.84 2.20", "Se -0.55 0.38 3.65", "Se -2.60 -2.75 0.50", "Se -3.57 0.47 -1.28", "Se 1.37 3.55 -0.57", "Zn 3.05 -2.00 2.01", "Zn 3.05 -2.00 -2.03", "Zn -2.38 1.31 -3.25", "Zn -0.39 -1.96 -3.82", "Se -0.47 0.36 -4.28", "Zn 1.67 1.20 3.81", "Se -2.16 3.65 1.13"]}, "in_the_perfect_crystal": {"nearest_atoms": "2 Zn at 2.01–2.02 Å", "ang_off_its_site": 0.64, "host_atoms_that_moved_over_0.3_bonds": 0, "Lowdin_charge_e": -0.75, "moment_added_to_the_cell_muB": 0.0, "charge_correction_eV": 0.08, "atoms": ["F 0.00 0.00 0.00", "Zn -1.26 0.48 1.50", "Zn 1.93 0.48 -0.33", "Zn -0.26 -3.33 -0.45", "Zn -1.66 0.63 -2.88", "Se -0.23 -0.37 3.54", "Se 3.18 -0.37 1.57", "Se -1.39 2.91 1.53", "Se 2.02 2.91 -0.44", "Se 3.09 -0.35 -2.36", "Se -3.60 -0.35 1.49", "Se 0.92 -3.65 1.59", "Se -1.42 2.95 -2.45", "Zn 2.08 0.46 3.60", "Zn 0.90 3.77 1.57"]}}, "run_times": ["r²SCAN relaxation of the host alone in the dipole's cell, with a search for lower electronic states, in our DFT code (576 atoms): 45 s on one H100.", "a search of a defect's sites and shapes, with the learned potential PET-MAD, 2 runs (576 atoms): 192 to 329 s each on 16 vCPUs (AMD EPYC, Intel Xeon).", "r²SCAN relaxation of the defect in the dipole's cell, with a search for lower electronic states, in our DFT code, 18 runs (576 atoms): 47 to 308 s each on one H100.", "relaxations with a learned potential, and not DFT, 9 runs (576 atoms): 5 to 17 s each on one shared H100.", "r²SCAN relaxation of the host after the guest has left, in the dipole's cell, with a search for lower electronic states, in our DFT code, 5 runs (576 atoms): 47 to 64 s each on one H100.", "HSE06 single point of the defect in the dipole's cell, with a search for lower electronic states, in our DFT code, 3 runs (576 atoms): 101 to 114 s each on one H100.", "HSE06 single point of the host alone in the dipole's cell, with a search for lower electronic states, in our DFT code (576 atoms): 102 s on one H100.", "r²SCAN relaxation of carriers that the clean core traps, in the dipole's cell, with a search for lower electronic states, in our DFT code, 7 runs (576 atoms): 47 to 299 s each on one H100.", "HSE06 single point of carriers that the clean core traps, in the dipole's cell, with a search for lower electronic states, in our DFT code, 3 runs (576 atoms): 99 to 110 s each on one H100.", "dielectric-dependent r²SCAN hybrid single point of the defect in the dipole's cell, with a search for lower electronic states, in our DFT code (576 atoms): 151 s on one H100.", "dielectric-dependent r²SCAN hybrid single point of the host alone in the dipole's cell, with a search for lower electronic states, in our DFT code (576 atoms): 134 s on one H100.", "r²SCAN relaxation of the host alone in the perfect supercell, with a search for lower electronic states, in our DFT code (576 atoms): 46 s on one H100.", "r²SCAN relaxation of the defect in the perfect supercell, with a search for lower electronic states, in our DFT code, 15 runs (576 atoms): 43 to 94 s each on one H100.", "HSE06 single point of the defect in the perfect supercell, with a search for lower electronic states, in our DFT code, 2 runs (576 atoms): 106 to 108 s each on one H100.", "HSE06 single point of the host alone in the perfect supercell, with a search for lower electronic states, in our DFT code (576 atoms): 96 s on one H100.", "dielectric-dependent r²SCAN hybrid single point of the defect in the perfect supercell, with a search for lower electronic states, in our DFT code (576 atoms): 137 s on one H100.", "dielectric-dependent r²SCAN hybrid single point of the host alone in the perfect supercell, with a search for lower electronic states, in our DFT code (576 atoms): 143 s on one H100."]}